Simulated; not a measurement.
{"formula": "Ca2Mg6Zn3", "space_group": "P-62m", "property": "orbital make-up of the electronic states", "method": {"name": "r²SCAN, with Löwdin's projections of the states", "program": "our DFT code", "known_error": "In our tests on 61 crystals, our DFT code and VASP agreed within 0.05 eV on a centre and 1 point on a share nine times in ten, but another choice of orbitals often changes a share by 10 to 60% of itself, and typically moves a centre by 0.1 eV, or by 0.3 for an early metal's d and 0.7 for a metal's p."}, "notes": ["Our DFT code projects the states on free atoms' orbitals, made orthogonal by Löwdin's method, and our own script averages over energy, so counts and shares are approximate.", "A shell's centre is the mean energy of the middle 80% of its filled states, over all its element's atoms, and its marks are the means around their 10% and 90% points. Its count includes its share of the bonds, so a formally empty shell has one too.", "In our tests against measurement (in arXiv:1505.05245 and arXiv:2007.11150), r²SCAN put the d states of Zn and Cd 1.6 to 3.2 eV too high.", "Energies are from the Fermi level, and states are counted down to −17 eV. A shell may have gaps between its marks, so its centre is a mean and needn't be a level. Weight in a distant band can pull a mark far out, and the centre too.", "Densities of states are of both spins, and are converged to about 5%, except beside narrow peaks and in dips. Those at the Fermi level are averaged over about 0.1 eV, so beside a steep edge they take in its tail.", "The empty d shell of Ca is projected on for the shares, and not for the counts.", "The d shell of Ca is wide enough to take in part of the neighbours' states, so its weight at the Fermi level can be too high."], "caution": "Some of these results are doubtful; see the notes after them.", "values": {"filled_shells": {"Zn 3d": {"electrons_per_atom": 10.0, "centre_eV": -7.35, "lower_mark_eV": -7.4, "upper_mark_eV": -7.3}}, "states_at_the_fermi_level_per_eV_per_atom": 0.6, "mean_states_per_eV_per_atom_in_ranges_from_the_fermi_level": {"−1.5 to 0 eV": 0.47, "−0.3 to 0 eV": 0.55, "0 to 0.3 eV": 0.55, "0 to 1.5 eV": 0.46}, "shares_at_the_fermi_level_percent": {"Ca 3d": 23, "the rest": 77}, "states_at_the_fermi_level_per_eV_per_atom_of_its_element": {"Ca 3d": 0.77, "Zn 3d": 0.005}}, "structure": {"cell": {"a": 8.3, "c": 4.457}, "sites": [["Ca", "2c", "1/3", "2/3", 0], ["Mg", "3f", 0.21, 0, 0], ["Mg", "3g", 0.7137, 0, 0.5], ["Zn", "3g", 0.3897, 0, 0.5]], "relaxed_in": "r²SCAN", "starting_structure": "a calculated one from the Alexandria database"}, "ground_state": {"method": "r²SCAN", "program": "our DFT code", "energy_above_hull_meV_per_atom": 107, "magnetic_order": "none"}, "notes_on_the_results": {"notes": ["Within 1.5 eV of the Fermi level the density of states, per eV and atom and averaged over about 0.1 eV, is highest (0.60) at the Fermi level. Within 1.5 eV of the Fermi level it is lowest (0.34) at the upper end of that range.", "The rest of the states lies in shells that aren't named, such as most elements' outer s, or in no orbital, as between the atoms. At the Fermi level it is so large that the named shells are a poor description. Most metals' empty p shells aren't projected on, so their neighbours' counts and shares take in part of that weight."]}, "run_times": {"this_property": ["Our DFT code, r²SCAN single point with density of states, 2 runs (11 atoms, 200 k-points, 1,215-point k-mesh for the density of states): 24 to 25 s each on 16 vCPUs (Intel Xeon).", "Of these, the runs added for the analysis of the shells (methods run: r²SCAN) used 6.4 vCPU-minutes.", "Of these, the runs added for the analysis of the Fermi level (methods run: r²SCAN) used 6.7 vCPU-minutes.", "A calculation may also rest on runs that weren't added for it."]}}